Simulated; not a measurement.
{"guest": "Zn", "face": "NiAl(100)", "about": "Zn in place of Ni, from the face inwards. That bears on whether it gathers at the face of a growing film of NiAl, or is buried in it. The face was cut from the crystal with a = 2.88 Å, with Al outermost.", "method": "Plane-wave PAW DFT in VASP 6.6.1, with its usual datasets at 450 eV. rev-vdW-DF2 made the structures, from the proposals of the learned potential PET-MAD. RPBE, BEEF-vdW and r²SCAN+rVV10 are single points on those, with all lengths scaled to each one's own lattice. The face is an ideal one, in a small cell with no other defect, and energies are electronic unless they say otherwise. The slab is Al40Ni32, 11.5 Å thick with its lowest 24 atoms held, in a cell of 0.66 nm² by 25 Å. Its k-mesh is 3×3 for structures and 4×4 shifted for energies, which are extrapolated from a Gaussian smearing of 0.2 eV, and have a dipole correction. The slab's runs have no spin, and each state was tested for a magnet from one start in rev-vdW-DF2. Against rev-vdW-DF2's, lengths are +1.3% in RPBE, +0.7% in BEEF-vdW, -0.7% in r²SCAN+rVV10. The guest is counted from solid Zn, and the atom that it replaces from ferromagnetic solid Ni, which needn't be in equilibrium with this compound.", "search": "One Ni atom was replaced in each of 2 of its planes. At each site, PET-MAD relaxed 32 starts up to 1.5 Å off the site, and DFT the lowest one or two that stayed within 2.4 Å of it and left the other atoms on theirs. Any structure in which whole planes of the film had slid was set aside, even if lower, since these values are for the unfaulted film. The guest may be lower between the atoms, on top of the face, or where a neighbour has filled the site, none of which is sought here, and nor is any barrier.", "known_errors": ["Our check against measurements, mostly quoted ones, had only lone atoms in pure metals, with no halogen and only two on a lattice site. It added the interstitials' zero-point energies. For the deepest H's energy against the enthalpy of solution in the bulk, in 14 cases (H), rev-vdW-DF2 was off by a mean 0.11 eV (24% of their mean size), and by 21% in the changes between them, which met our mark. The first figure is 42% in RPBE, 52% in BEEF-vdW and 23% in r²SCAN+rVV10. For the face's state against the deepest, beside the enthalpy of segregation, in 15 cases (C, S, Si and H), rev-vdW-DF2 was off by a mean 0.29 eV (23% of their mean size), and by 56% in the changes between them, which missed our mark. The first figure is 25% in RPBE, 25% in BEEF-vdW and 30% in r²SCAN+rVV10. Those on a lattice site were off by 0.70 eV (50%) and 0.75 eV (79%), against measurements that we had marked beforehand as weak.", "In random samples, the differences between a case's states and tops moved by a mean 0.01 eV (1% of their mean size) and at most 0.10 eV, in 174 cases, with two more k-points each way in rev-vdW-DF2. Lone atoms' formation energies then moved by a mean 0.01 eV (1% of their mean size) and at most 0.14 eV, in 171 cases. The Bader charges' grid wasn't tested.", "Our DFT code, a second code with its own datasets, differed on the energies between states and tops by a mean 0.02 eV (1% of their mean size) and at most 0.14 eV, in 122 cases, and in r²SCAN+rVV10 by a mean 0.02 eV (1% of their mean size) and at most 0.15 eV, in 122 cases. It didn't repeat the formation energies.", "On lattice sites, a larger slab moved those differences in rev-vdW-DF2 by a mean 0.11 eV (13% of their mean size) and at most 0.53 eV, in 18 cases, and the formation energies by a mean 0.09 eV (5% of their mean size) and at most 0.59 eV, in 20 cases.", "Between the atoms, a larger slab moved those differences in rev-vdW-DF2 by a mean 0.08 eV (4% of their mean size) and at most 0.37 eV, in 9 cases, and the formation energies by a mean 0.05 eV (4% of their mean size) and at most 0.20 eV, in 9 cases.", "With three times the starts, on the same potential, 1 of 119 states and 1 of 15 tops were new or over 0.05 eV lower."], "sites": [{"site_under_the_outermost_atoms_Å": 1.4, "the_guest_lies": "in the site", "formation_energy_eV": {"rev-vdW-DF2": 1.52, "RPBE": 1.51, "BEEF-vdW": 1.56, "r²SCAN+rVV10": 1.57, "range": "0.06 eV, 4% of their mean size", "signs": "agree"}, "energy_over_that_at_4.3_Å_eV": {"rev-vdW-DF2": -0.07, "RPBE": -0.04, "BEEF-vdW": -0.05, "r²SCAN+rVV10": 0.0, "range": "0.07 eV, of values near zero", "signs": "too near zero to tell"}, "in_rev-vdW-DF2": {"move_off_the_site_Å": 0.07, "height_over_the_clean_face's_outermost_atoms_Å": -1.43, "nearest_neighbours_Å": {"Al": [2.57, 2.57, 2.57, 2.57, 2.59, 2.59, 2.59, 2.59], "Ni": [2.79, 2.79, 2.82, 2.9, 2.9]}, "bader_charge_e": -0.94, "largest_move_of_a_film_atom_Å": 0.14, "it_and_its_neighbours_Å": "Zn 0.00 0.00 -1.43; Al -0.02 2.12 -2.88; Al 2.12 -0.02 -2.88; Al 0.02 -2.12 -2.88; Al -2.12 0.02 -2.88; Al 0.04 -2.07 0.12; Al -2.07 0.04 0.12; Al -0.04 2.07 0.12; Al 2.07 -0.04 0.12; Ni 1.97 1.97 -1.35; Ni -1.97 -1.97 -1.35; Ni 0.00 0.00 -4.25; Ni 2.05 -2.05 -1.37; Ni -2.05 2.05 -1.37"}}, {"site_under_the_outermost_atoms_Å": 4.3, "the_guest_lies": "in the site", "formation_energy_eV": {"rev-vdW-DF2": 1.59, "RPBE": 1.55, "BEEF-vdW": 1.61, "r²SCAN+rVV10": 1.57, "range": "0.06 eV, 4% of their mean size", "signs": "agree"}, "in_rev-vdW-DF2": {"move_off_the_site_Å": 0.07, "height_over_the_clean_face's_outermost_atoms_Å": -4.23, "nearest_neighbours_Å": {"Al": [2.58, 2.58, 2.58, 2.58, 2.58, 2.58, 2.58, 2.58], "Ni": [2.76, 2.86, 2.86, 2.86, 2.86, 2.89]}, "bader_charge_e": -0.91, "largest_move_of_a_film_atom_Å": 0.16, "it_and_its_neighbours_Å": "Zn 0.00 0.00 -4.23; Al 0.00 2.13 -2.78; Al 2.13 0.00 -2.78; Al -2.13 0.00 -2.78; Al 0.00 -2.13 -2.78; Al 0.00 -2.09 -5.75; Al 2.09 0.00 -5.75; Al -2.09 0.00 -5.75; Al 0.00 2.09 -5.75; Ni 0.00 0.00 -1.47; Ni 2.02 -2.02 -4.28; Ni 2.02 2.02 -4.28; Ni -2.02 -2.02 -4.28; Ni -2.02 2.02 -4.28; Ni 0.00 0.00 -7.12"}}], "doubts": ["Some of these results are doubtful; see the notes after them."], "notes_on_the_results": {"doubts": ["The clean slab may be a magnet, as its test with spin gave no usable energy."]}, "run_times": ["rev-vdW-DF2 single points on a crystal at several volumes in VASP, 3 runs (1 to 2 atoms): 356 to 471 s each on 16 vCPUs (AMD EPYC).", "RPBE single points on a crystal at several volumes in VASP, 3 runs (1 to 2 atoms): 28 to 47 s each on 16 vCPUs (AMD EPYC).", "BEEF-vdW single points on a crystal at several volumes in VASP, 3 runs (1 to 2 atoms): 263 to 385 s each on 16 vCPUs (AMD EPYC, Intel Xeon).", "r²SCAN+rVV10 single points on a crystal at several volumes in VASP, 3 runs (1 to 2 atoms): 86 to 166 s each on 16 vCPUs (AMD EPYC).", "a search with the learned potential PET-MAD, 3 runs (72 atoms): 48 to 100 s each on 16 vCPUs (AMD EPYC, Intel Xeon).", "rev-vdW-DF2 relaxation of a slab in VASP, with the learned potential PET-MAD choosing the steps, 4 runs (72 atoms): 341 to 618 s each on 16 vCPUs (AMD EPYC, Intel Xeon).", "rev-vdW-DF2 single point on a slab in VASP, with Bader's charges by critic2, 3 runs (72 atoms): 338 to 515 s each on 16 vCPUs (Intel Xeon).", "RPBE, BEEF-vdW and r²SCAN+rVV10 single points on a slab in VASP, 2 runs (72 atoms): 2,227 to 3,117 s each on 16 vCPUs (AMD EPYC, Intel Xeon).", "rev-vdW-DF2 test for spin in VASP, 3 runs (72 atoms): 1,504 to 10,239 s each on 16 vCPUs (AMD EPYC, Intel Xeon).", "RPBE, BEEF-vdW and r²SCAN+rVV10 single points on a slab in VASP (72 atoms): 2,468 s on 32 vCPUs (AMD EPYC)."]}